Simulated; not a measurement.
{"formula": "ZrTi2Ni2Pd2As4", "space_group": "Pm", "property": "electric field gradients and quadrupole couplings", "method": {"name": "r²SCAN", "program": "our DFT code", "known_error": "In our tests on 74 crystals, 83 quadrupole couplings of various elements lay typically 10% from the measured ones, and within 25% four times in five, though small ones can be far off."}, "notes": ["The gradients are for atoms at rest. Vzz is the tensor's principal value of largest size. A coupling is the size of eQVzz/h, for the isotope's tabulated quadrupole moment Q (Stone, IAEA, INDC(NDS)-0833, 2021). A site's number counts its element's sites in the structure's order."], "caution": "Some of these results are doubtful; see the notes after them.", "values": {"sites": {"Zr": {"Vzz_1e21_V_per_m2": -5.18, "asymmetry": 0.86, "isotope": "91Zr", "quadrupole_coupling_size_MHz": 22.0, "highest_NQR_line_MHz": 5.97}, "Ti1": {"Vzz_1e21_V_per_m2": -2.05, "asymmetry": 0.12, "isotope": "49Ti", "quadrupole_coupling_size_MHz": 12.2, "highest_NQR_line_MHz": 2.62}, "Ti2": {"Vzz_1e21_V_per_m2": -2.21, "asymmetry": 0.23, "isotope": "49Ti", "quadrupole_coupling_size_MHz": 13.2, "highest_NQR_line_MHz": 2.82}, "Ni1": {"Vzz_1e21_V_per_m2": 1.7, "asymmetry": 0.83, "isotope": "61Ni", "quadrupole_coupling_size_MHz": 6.65, "highest_NQR_line_MHz": 3.69}, "Ni2": {"Vzz_1e21_V_per_m2": 1.92, "asymmetry": 0.92, "isotope": "61Ni", "quadrupole_coupling_size_MHz": 7.52, "highest_NQR_line_MHz": 4.26}, "Pd1": {"Vzz_1e21_V_per_m2": null}, "Pd2": {"Vzz_1e21_V_per_m2": null}, "As1": {"Vzz_1e21_V_per_m2": 7.79, "asymmetry": 0.44, "Vzz_axis": "towards a neighbouring Ni", "isotope": "75As", "quadrupole_coupling_size_MHz": 58.6, "highest_NQR_line_MHz": 30.2}, "As2": {"Vzz_1e21_V_per_m2": 5.0, "asymmetry": 0.95, "Vzz_axis": "at 29° to its shortest bond (to Pd)", "isotope": "75As", "quadrupole_coupling_size_MHz": 37.6, "highest_NQR_line_MHz": 21.5}, "As3": {"Vzz_1e21_V_per_m2": -3.8, "asymmetry": 0.39, "Vzz_axis": "along b", "isotope": "75As", "quadrupole_coupling_size_MHz": 28.6, "highest_NQR_line_MHz": 14.6}, "As4": {"Vzz_1e21_V_per_m2": -13.5, "asymmetry": 0.88, "Vzz_axis": "towards a neighbouring Ti", "isotope": "75As", "quadrupole_coupling_size_MHz": 101, "highest_NQR_line_MHz": 56.9}}}, "structure": {"cell": {"a": 6.38, "b": 3.781, "c": 7.38, "beta": 90.66}, "sites": [["Zr", "1a", 0, 0, 0], ["Ti", "1b", 0.0759, 0.5, 0.3776], ["Ti", "1b", 0.5596, 0.5, 0.5013], ["Ni", "1a", 0.3762, 0, 0.2554], ["Ni", "1b", 0.1687, 0.5, 0.7456], ["Pd", "1a", 0.9082, 0, 0.6273], ["Pd", "1b", 0.6681, 0.5, 0.1231], ["As", "1a", 0.3007, 0, 0.5774], ["As", "1a", 0.7759, 0, 0.3183], ["As", "1b", 0.2856, 0.5, 0.0681], ["As", "1b", 0.7524, 0.5, 0.8002]], "relaxed_in": "r²SCAN", "starting_structure": "a calculated one from the Open Quantum Materials Database"}, "ground_state": {"method": "r²SCAN", "program": "our DFT code", "energy_above_hull_meV_per_atom": 50, "magnetic_order": "none"}, "notes_on_the_results": {"notes": ["In 10²¹ V/m², Vzz comes out as +2.17 (asymmetry 0.36) at Pd1 and −3.75 (asymmetry 0.19) at Pd2. That isn't given as a value, since it's what is left of large parts that cancel, on which our codes have disagreed.", "By Löwdin's projections, As1's p orbital along the axis of Vzz holds 1.26 electrons, and the two across it 1.33 each on average; As2's p orbital along the axis of Vzz holds 1.30 electrons, and the two across it 1.33 each on average; As4's p orbital along the axis of Vzz holds 1.35 electrons, and the two across it 1.22 each on average. These counts move charge from anions to cations, so they compare only between sites with like neighbours, and to about 0.03 electron. In our tests an imbalance of under 0.2 electron followed the gradient poorly.", "The gradient at Ni1 and Ni2 is less sure than the known error says. In our repeats of gradients over 0.3 × 10²¹ V/m² that passed our other checks, our DFT code's and VASP's sizes differed by over a quarter at 17 of 48 sites of Ni and 12 of 44 of Ir, against 4% of all others.", "At Zr, Ti1, Ti2, Ni1 and Ni2, a coarser mesh of k-points may change the gradient by up to a quarter, or by 0.04 × 10²¹ V/m² where it is small.", "Where the asymmetry is near 1, Vzz's sign and axis say little."]}, "run_times": {"this_property": ["Our DFT code, r²SCAN single point with electric field gradients, 2 runs (11 atoms): 16 s (480 k-points) and 29 s (1,008 k-points) on 16 vCPUs (AMD EPYC).", "Our DFT code, r²SCAN single point (11 atoms, 480 k-points): 22 s on 16 vCPUs (AMD EPYC).", "Together these used 18 vCPU-minutes."]}}